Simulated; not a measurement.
{"formula": "SrBiO3", "space_group": "P2_1/c", "property": "infrared spectrum", "method": {"name": "r²SCAN, from the harmonic vibrations at Γ and the Born charges", "program": "dft", "known_error": "In our tests of r²SCAN on 200 measured infrared and Raman lines of 41 crystals, half of the frequencies were within 1.6% and nine in ten within 7%, soft ones worst, but no intensity was compared with a measurement."}, "notes": ["By symmetry, the optical modes are 12Ag + 12Bg, seen in Raman spectra alone; and 17Au + 16Bu, seen in infrared spectra alone.", "The lines are at their harmonic, transverse frequencies. Stability away from Γ wasn't calculated. Only some are described one by one, mostly the strongest. Intensities are areas, averaged over directions and for a mole of the formula as it's written. A relative one has the largest as 100, and is null where symmetry forbids the line. Brackets give the direction of the field that is absorbed. Only the main shares of the kinetic energy are given. A line with no motion named may still stretch bonds.", "The values leave out spin–orbit coupling.", "The remaining notes are on the crystal's structure and ground state.", "With spin–orbit coupling a gap in r²SCAN is usually too narrow, so it needn't be nearer the real one than the gap without."], "caution": "The crystal's structure or ground state is in some doubt; see the notes after the results.", "structure": {"cell": {"a": 5.948, "b": 6.128, "c": 10.362, "beta": 124.94}, "sites": [["Sr", "4e", 0.2365, 0.0502, 0.7507], ["Bi", "2a", 0, 0, 0], ["Bi", "2d", 0.5, 0, 0.5], ["O", "4e", 0.1298, 0.2154, 0.4413], ["O", "4e", 0.2344, 0.6932, 0.4476], ["O", "4e", 0.3419, 0.0417, 0.2376]], "relaxed_in": "r²SCAN", "starting_structure": "a measured one from the Crystallography Open Database"}, "values": {"infrared_active_lines": 33, "strongest_line_cm-1": 249, "its_intensity_km_per_mol": 630, "total_intensity_km_per_mol": 5089, "highest_polar_longitudinal_frequency_cm-1": 540, "lines": [{"frequency_cm-1": 60, "symmetry": "Au (∥ b)", "relative_intensity": 2, "raman_active": false, "kinetic_energy": "Bi 47%, Sr 31%, O 22%"}, {"frequency_cm-1": 140, "symmetry": "Bu (⊥ b)", "relative_intensity": 48, "raman_active": false, "kinetic_energy": "Bi 53%, O 31%, Sr 16%"}, {"frequency_cm-1": 249, "symmetry": "Au (∥ b)", "relative_intensity": 100, "raman_active": false, "kinetic_energy": "O 66%, Bi 31%"}, {"frequency_cm-1": 282, "symmetry": "Bu (⊥ b)", "relative_intensity": 58, "raman_active": false, "kinetic_energy": "O 91%"}, {"frequency_cm-1": 292, "symmetry": "Bu (⊥ b)", "relative_intensity": 55, "raman_active": false, "kinetic_energy": "O 86%"}, {"frequency_cm-1": 415, "symmetry": "Bu (⊥ b)", "relative_intensity": 77, "raman_active": false, "kinetic_energy": "O 96%", "motion": "stretches Bi–O"}, {"frequency_cm-1": 431, "symmetry": "Au (∥ b)", "relative_intensity": 67, "raman_active": false, "kinetic_energy": "O 96%", "motion": "stretches Bi–O"}, {"frequency_cm-1": 432, "symmetry": "Bu (⊥ b)", "relative_intensity": 67, "raman_active": false, "kinetic_energy": "O 96%", "motion": "stretches Bi–O"}, {"frequency_cm-1": 435, "symmetry": "Bu (⊥ b)", "relative_intensity": 65, "raman_active": false, "kinetic_energy": "O 97%", "motion": "stretches Bi–O"}, {"frequency_cm-1": 559, "symmetry": "Bg", "relative_intensity": null, "raman_active": true, "kinetic_energy": "O 99%", "motion": "stretches Bi–O"}], "all_absorbing_lines_cm-1": [60, 68, 74, 75, 89, 104, 107, 108, 126, 131, 132, 140, 151, 167, 177, 182, 207, 213, 218, 249, 256, 262, 282, 292, 308, 319, 363, 409, 415, 431, 432, 435, 440], "their_relative_intensities": [2, 1, 0, 12, 0, 0, 2, 13, 1, 43, 4, 48, 23, 7, 4, 2, 14, 16, 12, 100, 1, 22, 58, 55, 8, 33, 3, 39, 77, 67, 67, 65, 11]}, "ground_state": {"method": "r²SCAN", "program": "dft", "energy_above_hull_meV_per_atom": 0, "magnetic_order": "none"}, "notes_on_the_results": {"notes": ["The Born charges, as means over directions and each element's atoms, are 2.48 for Sr, 5.32 for Bi and −2.60 for O.", "The remaining notes are on the crystal's structure and ground state.", "Learned potentials relaxed some other structures of this formula and put them higher, and DFT didn't calculate them, so one may still be lower.", "At its size, the gap in r²SCAN is typically 20 to 40% too narrow, by our tests, and can be under half the real one."]}, "run_times": {"this_property": ["r²SCAN DFPT Γ-point phonons, permittivity and Born charges with their ground state (20 atoms, 72 k-points, 800-point k-mesh for the field's response in a reduced basis): 35 min on 16 vCPUs (AMD EPYC)."]}}